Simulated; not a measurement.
{"formula": "GaAlSb2", "space_group": "R3m", "property": "surface energy and band edges", "of": {"face": "(0 1 -1 5)", "terminations": ["Al, with Sb at 0.35 Å beneath it as cut", "Sb, with Ga at 0.36 Å beneath it as cut"]}, "method": {"name": "r²SCAN+rVV10 on a slab", "program": "dft"}, "notes": ["The cut breaks 4.9 Ga–Sb (2.65 Å) and 2.4 Al–Sb (2.66 Å) bonds per nm², for the two new faces together.", "The slab's two sides differ, so its energy and stress are their means, and any pair of numbers is in the order of the terminations.", "The slab is bare and stoichiometric. A learned potential (PET-OMat) chose its cut.", "The values leave out spin–orbit coupling.", "The remaining notes are on the crystal's structure and ground state.", "Without spin–orbit coupling, a narrow gap in r²SCAN+rVV10 of a compound of Sb, Te, Hg or Tl can be too wide as well as too narrow.", "With spin–orbit coupling a gap in r²SCAN+rVV10 is usually too narrow, so it needn't be nearer the real one than the gap without."], "caution": "Some of these results are doubtful; see the notes after them.", "structure": {"cell": {"a": 4.338, "c": 21.234}, "sites": [["Ga", "3a", 0, 0, 0], ["Al", "3a", 0, 0, 0.4997], ["Sb", "3a", 0, 0, 0.1246], ["Sb", "3a", 0, 0, 0.6253]], "relaxed_in": "r²SCAN+rVV10", "starting_structure": "a calculated one from the Materials Project", "slab": {"atoms": 32, "thickness_A": 22.5, "surface_cell": {"a": 4.34, "b": 9.7, "gamma": 77.1}}}, "values": {"mean_surface_energy_J_per_m2": null, "ionisation_energy_eV": null, "electron_affinity_eV": null}, "ground_state": {"method": "r²SCAN+rVV10", "program": "dft", "energy_above_hull_meV_per_atom": 3, "magnetic_order": "none"}, "notes_on_the_results": {"notes": ["As cut, the slab has an electric field inside, from a polar cut or from charge that passes between its sides, and it wasn't relaxed. Another termination of this face needn't have one. Such a field tilts a slab's levels, and makes its energy depend on its thickness. So its figures are unreliable, and none is given as a value."], "on_the_method": {"known_error": "None applies, since it gives no value."}}, "run_times": {"this_property": ["The learned potential PET-OMat, first guess at the structure, which DFT may not use (4 atoms): 8 s on 4 vCPUs (Intel Xeon).", "The learned potential PET-OMat, screening and relaxations of candidate slabs, 5 runs (at most 128 atoms): from 26 s (1 face) to 2.1 min (12 faces) on 16 vCPUs, summing to 4.7 min.", "r²SCAN+rVV10 relaxation in a fixed cell, 4 runs (cell with vacuum): from 22 s (28 atoms, 12 k-points, 4 steps) to 39 s (40 atoms, 9 k-points, 5 steps) on 16 vCPUs (AMD EPYC), summing to 2.0 min.", "r²SCAN+rVV10 single point, 12 runs: from 17 s (28 atoms, 9 k-points, cell with vacuum) to 2.1 min (48 atoms, 52 k-points, cell with vacuum) on 16 vCPUs (AMD EPYC), summing to 12 min.", "r²SCAN+rVV10 single point, 14 runs: from 7 s (4 atoms, 256 k-points) to 2.4 min (40 atoms, 21 k-points, cell with vacuum) on 4 vCPUs, summing to 13 min.", "r²SCAN+rVV10 single point (40 atoms, 21 k-points, cell with vacuum): 4 s on one H100 GPU.", "r²SCAN+rVV10 single point with band energies, 2 runs (40 atoms, cell with vacuum): 55 s (21 k-points, bands at 21 k-points) and 80 s (16 k-points, bands at 20 k-points) on 16 vCPUs (AMD EPYC).", "r²SCAN+rVV10 single point with band energies, 2 runs (4 atoms, bands at 1 k-point): 3 s (108 k-points) and 9 s (196 k-points) on 4 vCPUs.", "HSE06 single point with band energies (4 atoms, 108 k-points, bands at 1 k-point): 10 s on 16 vCPUs (AMD EPYC).", "HSE06 single point, 2 runs (28 atoms, cell with vacuum): 11 min (9 k-points) and 19 min (8 k-points) on 16 vCPUs (AMD EPYC).", "Together these used 14 vCPU-hours and 4 s of an H100.", "These runs were for 7 cuts of its faces together."]}}